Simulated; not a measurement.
{"formula": "Ba2GeSb2", "space_group": "C2/m", "property": "Bader charges", "method": {"name": "r²SCAN+rVV10, with Bader's analysis of the density", "program": "our DFT code", "known_error": "In our tests on over 100 crystals, our DFT code's and VASP's mean charges of an element differed by 0.01 e in the median, and by about 0.3 e at most, in perchlorates, where our DFT code's match a calculation with all the electrons."}, "notes": ["Sites are numbered by element in the order of the structure's list, and are given only where an element's atoms differ by 0.05 e or more.", "A Bader charge is not an oxidation state: in a salt it's usually smaller, and in an alloy it also counts how the atoms share the space.", "Our own script averages the atoms' charges, and gives any maximum of the density on a bond between two like atoms of a non-metal or metalloid to those atoms.", "Electrons between the atoms, as in an electride, count as an atom's unless the density has a maximum there.", "The values leave out spin–orbit coupling.", "The remaining notes are on the crystal's structure and ground state.", "The ground state's two gaps alone don't show whether spin–orbit coupling has inverted the bands."], "caution": "The crystal's structure or ground state is in some doubt; see the notes after the results.", "structure": {"cell": {"a": 12.851, "b": 4.489, "c": 13.074, "beta": 112.3}, "sites": [["Ba", "4i", 0.0822, 0, 0.4113], ["Ba", "4i", 0.3206, 0, 0.8544], ["Ge", "4i", 0.4536, 0, 0.2322], ["Sb", "4i", 0.0718, 0, 0.8994], ["Sb", "4i", 0.3289, 0, 0.3575]], "relaxed_in": "r²SCAN+rVV10", "starting_structure": "a calculated one from the Alexandria database"}, "values": {"mean_charges_e": {"Ba": 1.26, "Ge": -0.42, "Sb": -1.05}, "charges_of_unlike_sites_e": {"Ba1": 1.23, "Ba2": 1.3, "Sb1": -0.82, "Sb2": -1.29}, "mean_basin_volumes_Å3": {"Ba": 29.5, "Ge": 27.1, "Sb": 44.2}}, "ground_state": {"method": "r²SCAN+rVV10", "program": "our DFT code", "energy_above_hull_meV_per_atom": 57, "magnetic_order": "none"}, "notes_on_the_results": {"notes": ["The remaining notes are on the crystal's structure and ground state.", "The crystal lies 57 meV per atom above another structure of this formula, one built by analogy with a form of Ba₂GeAs₂, in space group P2_1/c.", "The ground state's bands, in r²SCAN+rVV10, touch or overlap only slightly, and that functional can close a real gap."]}, "run_times": {"this_property": ["Our DFT code, r²SCAN+rVV10 single point with Bader charges (10 atoms, 135 k-points): 20 s on 16 vCPUs (Intel Xeon)."]}}